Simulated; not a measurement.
{"formula": "Ba5Nb4O15", "space_group": "P-3m1", "property": "an insulator's quasiparticle gap, as photoemission measures it", "method": {"name": "G₀W₀, starting from the crystal as relaxed in r²SCAN", "program": "dft", "settings": {"start": "PBE"}, "as_run": ["G₀W₀ from PBE, by the DFT code, on the structure that r²SCAN relaxed in the DFT code, with the screening's full dependence on frequency and without spin–orbit coupling or phonons."], "by_quantity": ["band gap, least direct gap: G₀W₀ from PBE"], "in_general": "One step of many-body perturbation theory corrects a starting functional's band edges for screened exchange and correlation. Excitons, phonons and spin–orbit coupling, which usually lower absorption edges, are left out. Started from r²SCAN it averaged 0.1 eV above 24 simple solids' measured gaps, and started from HSE06 0.3, scattering by 0.2. From r²SCAN, shallow filled d levels left gaps too narrow, by 1.4 eV in CuCl and 0.5 in ZnO, probably partly because our basis is incomplete. The DFT code calculates the quasiparticle levels. Our own scripts extrapolate them in plane waves and k-points, interpolate the corrections onto the crystal's denser bands, and for heavy atoms may estimate spin–orbit coupling from its effect in r²SCAN.", "caveats": ["One step of GW depends on its start. From PBE it usually leaves gaps too narrow, most with shallow filled d levels, or where it more than doubles PBE's gap."]}, "notes": ["G₀W₀ from PBE, by the DFT code, on the structure that r²SCAN relaxed in the DFT code, with the screening's full dependence on frequency and without spin–orbit coupling or phonons."], "structure": {"cell": {"a": 5.811, "c": 11.821}, "sites": [["Ba", "1a", 0, 0, 0], ["Ba", "2d", "1/3", "2/3", 0.2083], ["Ba", "2d", "1/3", "2/3", 0.5708], ["Nb", "2c", 0, 0, 0.317], ["Nb", "2d", "1/3", "2/3", 0.8948], ["O", "3e", 0.5, 0, 0], ["O", "6i", 0.1634, 0.8366, 0.3871], ["O", "6i", 0.1696, 0.8304, 0.8082]], "relaxed_in": "r²SCAN", "starting_structure": "a measured one from the Crystallography Open Database"}, "values": {"band_gap_by_G₀W₀_from_PBE_in_eV": 4.43, "least_direct_gap_by_G₀W₀_from_PBE_in_eV": 4.43, "excess_of_the_least_direct_gap_over_the_band_gap_by_G₀W₀_from_PBE_in_eV": 0}, "notes_on_the_results": {"notes": ["Band gap by G₀W₀: 4.43 eV, direct, at Γ. Other k-points, in another valley or along a flat band, lie so near an edge in energy that whether the gap is direct is too close to tell. Taken at face value, the valence band is 0.01 eV lower at A than at Γ, and the conduction band is 0.03 eV higher at A than at Γ. In r²SCAN the valence-band top is at A, where G₀W₀'s band is too near its own top to tell which is higher.", "In PBE, G₀W₀'s two edge states lie 2.84 eV apart. With bare exact exchange in place of PBE's exchange and correlation they would lie 13.4 eV apart, so screening takes back 9.0 eV. The quasiparticles' weights Z are 0.74 at the top and 0.78 at the bottom.", "Convergence: 18 k-points, with the screening and the empty bands cut off at 100 eV, give an unconverged 4.19 eV. Extrapolating the mesh, from 9 and 18 points, changes that by +0.01 eV. Extrapolating the basis, by runs with harder PAW files and cutoffs of up to 260 eV on a coarser mesh, and by a remainder that is fitted to higher cutoffs in small cells, changes it by +0.23 eV. The numerical error is about ±0.07 eV, mostly from the basis.", "Spin–orbit coupling changes r²SCAN's gap by under 0.02 eV."], "on_the_method": {"caveats": ["The numerical error is about ±0.07 eV, mostly from the basis."], "uncertainty_of_the_calculation": {"band gap": "0.07 eV"}}}, "run_times": {"this_calculation": ["G₀W₀@PBE quasiparticle energies with their ground state, 3 runs (24 atoms): from 2.3 min (4 k-points, 881 bands, 100 eV screening cutoff) to 4.1 min (9 k-points, 881 bands, 100 eV screening cutoff) on 4 vCPUs (AMD EPYC), summing to 10 min.", "G₀W₀@PBE quasiparticle energies with their ground state, 2 runs (24 atoms): 3.1 min (18 k-points, 881 bands, 100 eV screening cutoff) and 4.5 min (4 k-points, 1,760 bands, 165 eV screening cutoff) on 16 vCPUs.", "G₀W₀@PBE quasiparticle energies with their ground state (24 atoms, 4 k-points, 3,387 bands, 260 eV screening cutoff): 9.4 min on 60 vCPUs (AMD EPYC).", "r²SCAN single point with band energies (24 atoms, 36 k-points, bands at 5 k-points): 11 s on 4 vCPUs (AMD EPYC).", "r²SCAN+SOC single point with band energies (24 atoms, 36 k-points, with a search for the band edges over many further k-points): 6.3 min on 16 vCPUs (AMD EPYC).", "Together these used 14 vCPU-hours."]}}